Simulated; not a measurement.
{"material": "amorphous Al₄₄Nb₂₉Hf₂₇ oxide", "family": "amorphous high-κ oxides", "design": {"base": "Al", "second": "Hf", "second_percent": 27, "third": "Nb", "third_percent": 29, "fourth": null, "fourth_percent": 0, "nitrogen": 0}, "nominal_atomic_percent": {"Al": 15.04, "Hf": 9.23, "Nb": 9.91, "O": 65.81}, "method": "One cell of this glass, which learned potentials quenched from the melt and DFT then relaxed. One cell's values scatter about the glass's. Springs kept the hot anions from pairing. So fast a quench leaves more disorder than a real glass has, and the composition may really crystallise or unmix. VASP then calculated the cells in r²SCAN+rVV10 at one k-point, without spin. A cell counts as relaxed if no force is over 0.15 eV/Å. A learned potential proposes how the ions follow a strain or a field, and directions in which it slides are pinned. That can leave one cell's modulus a fifth too high. The moduli are Voigt's averages, an upper bound. Neighbours are counted within 1.32 times the cation's usual distance to its three nearest anions, and their means are over the cations. The mean bond length averages each kind of bond's median. The formation energy is from the elements' crystals and molecules, whose runs had their own cutoff and k-meshes, with no correction. The electrons' responses are plain r²SCAN's. The spectrum is of independent electrons on a finer mesh, with the empty bands raised by HSE06's shift. Tauc's line is fitted where α is 30,000 to 200,000 per cm, and no gap is given where it ends well below the cells' lowest transitions. The index is at 633 nm, from ε∞ in a finite field, with that spectrum's dispersion.", "check_against_measurements": {"summary": "Against measurements on dense films and bulk glasses of oxides and oxynitrides, this method's mean error, and its root-mean-square error in a change, were: density 1% low and 5% (45 cases); Young's modulus 18% low and 21% (29 cases); index 1% high and 3% (34 cases); dielectric constant κ 3% low and 37% (76 cases); Tauc gap 13% low and 23% (31 cases, and 1 with no value). Over amorphous materials of all sorts, they were 1% high and 2% for 50 bond lengths, and 1% high and 13% for 53 coordination numbers. No formation energy or thermal conductivity was compared.", "properties": {"density": {"bar": "met", "least_change_taken_as_resolved": "12%"}, "Young's modulus": {"bar": "missed, with an error in a change of 21% (23% among films), against a bar of 11% and 64% for predicting no change", "least_change_taken_as_resolved": "26%"}, "refractive index": {"bar": "missed, with an error in a change of 4.1% among films, against a bar of 3.5% and 19% for predicting no change", "least_change_taken_as_resolved": "7%"}, "dielectric constant κ": {"bar": "missed, with an error in a change of 37% (45% among films), against a bar of 15% and 90% for predicting no change", "least_change_taken_as_resolved": "57%"}, "Tauc gap": {"bar": "missed, with an error in a change of 23%, against a bar of 9% and 39% for predicting no change", "least_change_taken_as_resolved": "26%"}, "mean bond length": {"bar": "missed, with an error in a change of 2.7% among films, against a bar of 2% and 22% for predicting no change", "least_change_taken_as_resolved": "4%"}, "mean coordination number": {"bar": "missed, with an error in a change of 13% (15% among films), against a bar of 10% and 69% for predicting no change", "least_change_taken_as_resolved": "17%"}}}, "atoms_in_the_cell": {"Al": 15, "Hf": 9, "Nb": 11, "O": 68}, "density_g_per_cm3": 5.612, "youngs_modulus_gpa": 126.368, "mean_coordination": 5.514, "mean_bond_length_angstrom": 1.952, "formation_energy_ev_per_atom": -3.232, "static_dielectric_constant": 17.662, "refractive_index": 2.034, "tauc_gap_ev": 4.46, "bulk_modulus_gpa": 128.152, "shear_modulus_gpa": 47.306, "electronic_dielectric_constant": 3.987, "hse06_gap_between_levels_at_gamma_ev": 4.488, "failures": [], "structure_from_the_learned_potential": {"cubic_cell_side_angstrom": 10.7, "positions_angstrom": {"Al": [[2.403, 9.351, 7.969], [5.259, 6.955, 0.324], [10.32, 0.228, 6.703], [7.628, 1.173, 7.662], [3.26, 7.253, 6.027], [6.265, 2.961, 2.996], [6.38, 4.748, 9.405], [3.144, 6.866, 9.253], [9.409, 7.929, 6.365], [1.313, 9.602, 4.983], [0.882, 8.427, 10.655], [10.482, 6.994, 3.754], [8.39, 1.297, 4.536], [3.288, 4.608, 4.545], [9.749, 3.355, 7.896]], "Hf": [[0.78, 5.712, 6.992], [9.209, 6.633, 9.466], [2.675, 7.272, 2.817], [9.09, 9.663, 1.973], [6.345, 3.715, 6.373], [3.738, 4.52, 1.073], [1.908, 2.158, 6.294], [3.558, 1.567, 3.413], [6.408, 8.021, 8.0]], "Nb": [[7.712, 6.221, 2.282], [3.4, 3.405, 8.858], [0.115, 5.113, 1.202], [0.474, 1.09, 9.422], [5.919, 8.083, 4.848], [9.112, 4.146, 4.748], [1.671, 10.589, 1.889], [8.44, 2.433, 0.329], [8.264, 10.098, 9.755], [6.072, 0.037, 2.26], [4.724, 0.343, 6.714]], "O": [[1.819, 2.275, 9.55], [7.761, 4.973, 5.769], [3.366, 5.339, 2.951], [6.071, 1.663, 6.892], [6.934, 10.053, 8.169], [9.793, 8.75, 0.071], [0.095, 1.944, 7.408], [1.682, 4.258, 0.958], [10.204, 7.421, 7.882], [0.44, 6.539, 10.555], [1.296, 10.678, 7.96], [8.096, 2.944, 7.462], [3.654, 6.819, 0.995], [2.14, 8.337, 9.406], [5.036, 7.344, 6.545], [5.871, 9.162, 3.239], [3.514, 0.9, 5.416], [9.849, 2.522, 9.535], [9.463, 5.328, 3.266], [2.537, 6.683, 7.602], [2.293, 5.874, 5.312], [4.359, 0.215, 1.69], [9.659, 2.464, 4.139], [10.426, 4.076, 6.11], [5.493, 5.221, 0.149], [2.138, 1.665, 1.962], [9.571, 10.588, 8.449], [4.104, 2.934, 10.466], [6.959, 6.846, 3.997], [9.175, 7.847, 2.838], [10.185, 6.594, 5.462], [1.981, 3.991, 7.394], [1.177, 10.429, 10.649], [6.94, 4.586, 2.534], [0.898, 0.615, 5.417], [1.143, 8.139, 3.981], [2.426, 8.869, 6.239], [0.896, 6.179, 2.58], [7.305, 2.816, 4.558], [7.813, 8.214, 9.486], [7.6, 3.772, 10.151], [9.413, 0.584, 0.372], [7.521, 1.223, 9.532], [3.083, 5.159, 9.685], [7.064, 1.942, 1.679], [4.546, 3.166, 2.479], [3.522, 1.933, 7.586], [10.336, 9.315, 5.879], [5.599, 1.278, 3.695], [1.825, 8.585, 1.457], [9.737, 3.485, 1.26], [0.017, 10.525, 2.668], [8.063, 0.05, 3.338], [4.871, 7.477, 9.379], [5.728, 9.834, 5.733], [7.287, 9.95, 0.879], [6.592, 7.359, 1.339], [2.457, 3.034, 4.53], [5.289, 4.077, 8.173], [8.854, 5.922, 0.707], [2.576, 10.254, 3.542], [7.616, 7.99, 6.329], [7.284, 6.066, 8.631], [8.612, 0.696, 6.176], [4.838, 4.227, 5.252], [4.045, 7.647, 4.334], [10.13, 4.995, 8.48], [4.089, 9.914, 8.049]]}}, "structure_relaxed_by_dft": {"cubic_cell_side_angstrom": 10.684, "positions_angstrom": {"Al": [[2.419, 9.357, 7.961], [5.262, 6.956, 0.324], [10.291, 0.233, 6.674], [7.594, 1.194, 7.641], [3.247, 7.239, 6.024], [6.257, 2.949, 2.991], [6.374, 4.756, 9.394], [3.131, 6.861, 9.253], [9.397, 7.919, 6.366], [1.316, 9.595, 4.961], [0.877, 8.416, 10.635], [10.472, 6.976, 3.749], [8.356, 1.276, 4.525], [3.259, 4.596, 4.546], [9.727, 3.366, 7.871]], "Hf": [[0.768, 5.708, 6.99], [9.186, 6.643, 9.46], [2.669, 7.262, 2.811], [9.091, 9.649, 1.969], [6.321, 3.729, 6.371], [3.738, 4.519, 1.084], [1.904, 2.116, 6.337], [3.534, 1.578, 3.442], [6.373, 8.031, 7.974]], "Nb": [[7.712, 6.214, 2.287], [3.395, 3.401, 8.863], [0.122, 5.107, 1.195], [0.462, 1.094, 9.404], [5.896, 8.074, 4.829], [9.078, 4.123, 4.736], [1.717, 10.574, 1.858], [8.432, 2.433, 0.33], [8.254, 10.083, 9.72], [6.045, 0.032, 2.217], [4.72, 0.343, 6.722]], "O": [[1.805, 2.287, 9.538], [7.739, 4.981, 5.743], [3.343, 5.326, 2.952], [6.055, 1.675, 6.861], [6.932, 10.071, 8.148], [9.767, 8.725, 0.062], [0.061, 1.936, 7.394], [1.685, 4.246, 0.959], [10.201, 7.421, 7.88], [0.457, 6.541, 10.54], [1.371, 0.056, 7.921], [8.073, 2.96, 7.437], [3.66, 6.812, 1.001], [2.131, 8.338, 9.382], [5.02, 7.322, 6.532], [5.859, 9.137, 3.22], [3.492, 0.868, 5.433], [9.833, 2.537, 9.512], [9.457, 5.324, 3.273], [2.53, 6.663, 7.601], [2.27, 5.862, 5.312], [4.336, 0.146, 1.628], [9.624, 2.442, 4.119], [10.385, 4.069, 6.116], [5.495, 5.221, 0.158], [2.164, 1.673, 1.947], [9.61, 10.528, 8.434], [4.098, 2.917, 10.47], [6.957, 6.833, 3.99], [9.17, 7.826, 2.825], [10.179, 6.588, 5.461], [1.966, 3.962, 7.392], [1.174, 10.407, 10.619], [6.948, 4.568, 2.545], [0.881, 0.622, 5.389], [1.141, 8.127, 3.973], [2.425, 8.862, 6.236], [0.899, 6.163, 2.575], [7.278, 2.799, 4.561], [7.782, 8.208, 9.452], [7.57, 3.771, 10.158], [9.416, 0.586, 0.353], [7.53, 1.238, 9.497], [3.088, 5.156, 9.687], [7.05, 1.928, 1.681], [4.541, 3.161, 2.489], [3.551, 1.923, 7.603], [10.325, 9.302, 5.871], [5.567, 1.247, 3.674], [1.828, 8.563, 1.444], [9.712, 3.475, 1.272], [0.052, 10.483, 2.637], [8.049, 0.028, 3.329], [4.858, 7.459, 9.363], [5.727, 9.811, 5.731], [7.295, 9.95, 0.85], [6.608, 7.355, 1.324], [2.453, 3.012, 4.56], [5.281, 4.07, 8.175], [8.853, 5.915, 0.697], [2.574, 10.241, 3.543], [7.612, 7.986, 6.333], [7.262, 6.066, 8.606], [8.585, 0.697, 6.174], [4.813, 4.231, 5.25], [4.024, 7.635, 4.336], [10.108, 4.991, 8.489], [4.127, 9.871, 8.063]]}}, "run_times": ["melt and quench on the learned potential PET-MAD-S 1.6 (with VASP's single points, to correct its pressure), 6 runs (97 to 103 atoms): 3,632 to 4,290 s each on 4 vCPUs (Intel Xeon).", "r²SCAN+rVV10 relaxation in VASP, 6 runs (97 to 103 atoms): 368 to 668 s each on 16 vCPUs (AMD EPYC, Intel Xeon).", "r²SCAN response to a field in VASP, 4 runs (97 to 103 atoms): 1,096 to 1,608 s each on 16 vCPUs (AMD EPYC, Intel Xeon).", "r²SCAN+rVV10 force constants in VASP, 4 runs (97 to 103 atoms): 484 to 662 s each on 16 vCPUs (Intel Xeon).", "r²SCAN+rVV10 elastic constants in VASP, 6 runs (97 to 103 atoms): 621 to 1,535 s each on 16 vCPUs (AMD EPYC, Intel Xeon).", "HSE06 levels in VASP, 4 runs (97 to 103 atoms): 145 to 251 s each on 16 vCPUs (AMD EPYC, Intel Xeon).", "r²SCAN optical spectrum in VASP, 4 runs (97 to 103 atoms): 485 to 866 s each on 16 vCPUs (AMD EPYC, Intel Xeon)."]}